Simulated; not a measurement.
{"formula": "KCl", "space_group": "Fm-3m", "property": "the optical frequencies, with the atoms that move in each", "method": {"name": "lattice dynamics at Γ, starting from the crystal as relaxed in r²SCAN", "program": "our DFT code", "run_in": "r²SCAN", "as_run": ["Our DFT code calculated the vibrations at Γ by perturbation theory in r²SCAN, for the relaxed crystal."], "in_general": "The harmonic frequencies at the zone centre of the primitive cell are calculated in the ground state's own method and magnetic order, for a metal or an insulator. They leave out the longitudinal shift, anharmonicity and the rest of the zone, so they can't show that a crystal is stable. Against 15 or more crystals' measurements, r²SCAN's and HSE06's highest frequency was typically 2 or 3% off, more if soft. Our DFT code gives the force constants, or VASP the forces on displaced atoms, from which our own scripts take them. The scripts impose the crystal's symmetry and the acoustic sum rule, and find the modes."}, "notes": ["Our DFT code calculated the vibrations at Γ by perturbation theory in r²SCAN, for the relaxed crystal."], "structure": {"cell": {"a": 6.291}, "sites": [["K", "4a", 0, 0, 0], ["Cl", "4b", 0.5, 0.5, 0.5]], "relaxed_in": "r²SCAN", "starting_structure": "a measured one from the Crystallography Open Database"}, "values": {"lowest_optical_vibration_at_Γ_in_cm⁻¹": 145, "highest_vibration_at_Γ_without_the_longitudinal_shift_in_cm⁻¹": 145}, "notes_on_the_results": {"notes": ["Optical vibrations at Γ in cm⁻¹: 145 (×3). Its kinetic energy is 52% Cl and 48% K. In a polar crystal these are the transverse frequencies.", "Each element's frequency in cm⁻¹, if one of its atoms moved in every primitive cell, all in step, with the other atoms held, as a root mean square over sites and directions: K 100 and Cl 105. The root mean square of all the frequencies at Γ, with the three acoustic ones as zero, is 103 cm⁻¹."]}, "run_times": {"this_calculation": ["Our DFT code, r²SCAN DFPT Γ-point phonons with their ground state (2 atoms, 5×5×5 k-mesh): 11 s on 4 vCPUs (Intel Xeon)."]}}